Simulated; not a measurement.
{"step": "SiF3CH3* → SiF2CH3* + F*", "face": "C49-TiSi₂(021)", "about": "Part of a network of reactions for the thermal atomic layer deposition of TiSi2 on itself. The slab was cut from the crystal at rev-vdW-DF2's lattice (a = 3.537, b = 13.585, c = 3.572 Å), and is 8.6 Å thick, with its lowest 56% of atoms held and Si outermost. In rev-vdW-DF2 it had the lowest surface energy, by only 0.1%, of 34 endings of 9 low-index faces that aren't polar, each in its smallest cell, at chemical potentials midway between those of the film's equilibria with its two neighbouring solids. In rev-vdW-DF2's tests of this slab with Cl, CO and an adatom, a finer k-mesh than the energies' moved an energy of adsorption by up to 0.010 eV (0.7%), a wider cell (where the site was the same) by 0.01 eV (0.8%), and more held layers by 0.04 eV (3.3%), where the percentages are of those energies' mean size. By rev-vdW-DF2's static energies this ending would take up more Si even at the film's Si-poor limit, so a lone fragment here binds to a face that would probably be partly covered. The solid TiSi2 of a cycle's reactions is the usual form, against which this one's static energy is -0.015 eV an atom in rev-vdW-DF2. The film is taken to be this form of the crystal, though it may grow in another, or be amorphous.", "method": "Plane-wave PAW DFT in our DFT code. rev-vdW-DF2 made the structures and vibrations, from starts that learned potentials proposed, and r²SCAN+rVV10, optB88-vdW and RPBE are single points on those structures. optB88-vdW is close kin to rev-vdW-DF2, so their agreement shows little, and RPBE has no dispersion, so it binds large fragments too weakly. A star marks what is adsorbed. Each fragment is alone in its cell on a clean face, where a film that grows is crowded and rough. Energies are electronic, with no zero-point energy unless they say so. The slab is Ti30Si60, with its lowest 50 atoms held, in a cell of 1.36 nm² by 27.5 Å, with a dipole correction. Its k-mesh is 2×2 shifted for structures and 3×3 for energies, which are extrapolated from a Gaussian smearing of 0.2 eV. Each energy had a search for lower electronic states. rev-vdW-DF2's also tested for a magnet, and the other methods have spin only where it found one. Wavenumbers are with the slab held still, so by the reduced mass the stretch of a bond to one of its atoms is too low, by up to about half where that atom is much the lighter. Reactants and products are each at their lowest found, and apart, from runs that aren't among those timed here. For a metal complex that any cycle doses, a whole silane, H2, O2, O3 and N2O, that is only among the forms in which it lands from the gas. Free molecules and solids were relaxed in rev-vdW-DF2 too, in cells and meshes of their own, and each method has one cutoff for them and the slab. Atoms count as bonded within 1.22 times the sum of their covalent radii plus 0.1 Å, and hollows of different stacking aren't told apart.", "search": "The learned potential PET-MAD began 18 scans and 40 guesses with the bonds half made, and refined the lowest. Another learned potential climbed from 32 copies of the lowest tops. DFT tried 4 of the lowest paths, and a lower one may exist. Moves between sites and conformers are taken to be faster than the step. One calculator jumped between all these structures, which is the likely cause of any warning on its trajectory's energy.", "known_errors": ["Against 15 barriers of small molecules on Ru, Rh, Ir and NiAl, derived from measurements (three are those of functionals that match molecular beams, one of them RPBE), the mean absolute error was 0.41 eV (46% of the mean size) in rev-vdW-DF2, 0.50 (55%) in r²SCAN+rVV10, 0.35 (39%) in optB88-vdW and 0.16 (18%) in RPBE. On average rev-vdW-DF2 put the 7 from the gas 0.56 eV (77%) too low, the 5 splittings on the surface 0.29 eV (31%) too low and the 3 recombinations 0.28 eV (22%) too high. In rev-vdW-DF2, 29 differences between them of over 0.2 eV (0.87 on average) were 58% off, and 86% had the right sign. So rev-vdW-DF2 missed our pass mark (0.2 eV and 25%, with differences under 50% off and 85% right in sign). RPBE met it. Trends between faces are barely tested. No measured case had a halogen, a precursor or a large ligand, or was on Mo or a silicide.", "A random 162 steps were searched again on PET-MAD alone, about three times as hard and from another seed. In rev-vdW-DF2 its top was over 0.1 eV lower (about 14% of a typical barrier) in 24, and that much higher in 11. Only 10 of the lower ones were converged saddles that lead to the products, and those were at most 0.5 eV lower.", "As a test of the program alone, VASP made r²SCAN+rVV10 single points on the same structures for 1099 steps of smaller fragments without spin. Its barriers differed from our DFT code's by a mean 0.004 eV (0.6% of their mean size), and by at most 0.03."], "outcome": "The top is a saddle that was converged on DFT's forces, with a negative curvature along its mode. DFT relaxations from its two sides gave the structures before and after it. Those could stop at 0.05 eV/Å, so either may be a shelf and no true minimum. It's the highest point of a path of several stages, not all of which DFT followed. ", "top_above_the_reactants_eV": {"rev-vdW-DF2": 0.66, "r²SCAN+rVV10": 0.68, "optB88-vdW": 0.66, "RPBE": 1.07, "range": "0.41 eV, 53% of their mean size (0.02 eV without RPBE)"}, "top_above_the_free_molecule_eV": {"rev-vdW-DF2": 0.38, "r²SCAN+rVV10": 0.38, "optB88-vdW": 0.3, "RPBE": 1.13, "range": "0.83 eV, 152% of their mean size (0.08 eV without RPBE)", "signs": "agree"}, "reaction_energy_eV": {"rev-vdW-DF2": -0.26, "r²SCAN+rVV10": -0.37, "optB88-vdW": -0.23, "RPBE": 0.14, "range": "0.51 eV, 204% of their mean size (0.14 eV without RPBE)", "signs": "differ, but only by RPBE's"}, "rates": {"about": "By transition-state theory, at kT/h over the highest in free energy of the top and the two sides, with no tunnelling, diffusion or count of equivalent paths. Where two fragments meet, a constant is per site, and is to be multiplied by both coverages. The adsorbate's atoms vibrate harmonically on a rigid slab, with imaginary modes and those under 50 cm⁻¹ raised to that, which understates the entropy of what is loosely bound.", "°C": [200, 300, 400], "forward": {"rev-vdW-DF2_zero_point_change_to_the_top_eV": -0.03, "rev-vdW-DF2_prefactor_over_the_top_at_300_°C_per_s": "3.3e+11", "log10_rate_constant_per_s": {"rev-vdW-DF2": [4.8, 6.0, 6.8], "r²SCAN+rVV10": [4.5, 5.8, 6.6], "optB88-vdW": [4.8, 6.0, 6.8], "RPBE": [0.5, 2.4, 3.8], "range": [4.3, 3.6, 3.0], "range_without_RPBE": [0.3, 0.2, 0.2]}}, "backward": {"rev-vdW-DF2_zero_point_change_to_the_top_eV": 0.0, "rev-vdW-DF2_prefactor_over_the_top_at_300_°C_per_s": "2.5e+12", "log10_rate_constant_per_s": {"rev-vdW-DF2": [2.5, 4.2, 5.5], "r²SCAN+rVV10": [1.1, 3.1, 4.5], "optB88-vdW": [2.8, 4.5, 5.7], "RPBE": [2.5, 4.2, 5.4], "range": [1.7, 1.4, 1.2], "range_without_RPBE": [1.7, 1.4, 1.2]}}, "from_the_gas": {"about": "Of an ideal gas that is trapped at every collision, and then either leaves or takes this step, on 15 sites a nm².", "collisions_per_site_and_s_at_10_Pa": [8100.0, 7300.0, 6800.0], "log10_chance_per_collision": {"rev-vdW-DF2": [-8.2, -7.3, -6.7], "r²SCAN+rVV10": [-8.2, -7.4, -6.7], "optB88-vdW": [-7.3, -6.6, -6.1], "RPBE": [-16.2, -14.0, -12.3], "range": [8.9, 7.4, 6.2], "range_without_RPBE": [0.9, 0.8, 0.6]}}}, "in_rev-vdW-DF2": {"apart": {"SiF3CH3*": "no bond to the slab", "SiF2CH3*": "Si to 1 Si", "F*": "F to 1 Si and 1 Ti"}, "along_the_path": {"before": {"eV_against_the_top_on_the_structures_mesh": -0.63, "parting_Si5–F8_Å": 1.6, "bonded": "no bond to the slab"}, "top": {"eV_against_the_top_on_the_structures_mesh": 0.0, "parting_Si5–F8_Å": 1.76, "bonded": "Si to 1 Si; F to 1 Ti"}, "after": {"eV_against_the_top_on_the_structures_mesh": -0.37, "parting_Si5–F8_Å": 2.51, "bonded": "Si to 1 Si; F to 1 Ti"}}, "at_the_top": {"bonds_to_the_slab_Å": {"Si5–Si(s)": [2.61], "F8–Ti(s)": [2.16]}, "own_bonds_Å": {"C1–H2": 1.1, "C1–H3": 1.1, "C1–H4": 1.1, "C1–Si5": 1.86, "Si5–F6": 1.65, "Si5–F7": 1.62, "Si5–F8": 1.76}, "bader_charge_e": -0.35, "bader_charges_e": {"C1": -0.73, "H2": 0.04, "H3": 0.03, "H4": 0.02, "Si5": 2.88, "F6": -0.87, "F7": -0.85, "F8": -0.88}, "work_function_eV": {"clean": 4.95, "with_it": 5.26}, "d_band_centre_of_the_bonded_atoms_when_clean_eV": 1.01, "largest_move_of_a_slab_atom_Å": 0.21, "wavenumbers_cm-1": "83i 32 62 66 79 122 140 197 232 284 349 404 477 677 740 771 813 824 1242 1399 1402 2948 3026 3035", "structure_Å": "C1 0.00 0.00 2.93; H2 0.09 -0.09 4.02; H3 -0.11 1.06 2.67; H4 -0.91 -0.53 2.60; Si5 1.52 -0.72 2.13; F6 1.45 -2.36 2.19; F7 2.74 -0.60 3.19; F8 2.26 0.60 1.23; Si(s) 0.72 -1.18 -0.31; Ti(s) 2.54 0.90 -0.89"}}, "notes": ["SiF3CH3* is taken as it lands from the gas, with no full bond from its Si to the slab. A form with one may be much lower, and may be the one in which it lands on another face."], "run_times": ["a search for a fragment's poses with the learned potential PET-MAD (98 atoms): 675 s on 16 vCPUs (AMD EPYC).", "a search for a step's saddles with the learned potential PET-MAD (98 atoms): 2,186 s on 16 vCPUs (AMD EPYC).", "rev-vdW-DF2 search for a saddle and its ends in our DFT code, with the learned potential PET-MAD choosing the steps, 2 runs (98 atoms): 434 to 4,103 s each on 16 vCPUs (AMD EPYC, Intel Xeon).", "rev-vdW-DF2 relaxation of a slab in our DFT code (90 atoms): 52 s on 16 vCPUs (Intel Xeon).", "rev-vdW-DF2 single point on a slab in our DFT code, with a search for lower electronic states, 3 runs (90 to 98 atoms): 22 to 373 s each on 16 vCPUs (AMD EPYC).", "r²SCAN+rVV10 single point on a slab in our DFT code, with a search for lower electronic states, 2 runs (90 to 98 atoms): 124 to 357 s each on 16 vCPUs (AMD EPYC, Intel Xeon).", "optB88-vdW single point on a slab in our DFT code, with a search for lower electronic states, 2 runs (90 to 98 atoms): 64 to 68 s each on 16 vCPUs (AMD EPYC, Intel Xeon).", "RPBE single point on a slab in our DFT code, with a search for lower electronic states, 2 runs (90 to 98 atoms): 38 to 59 s each on 16 vCPUs (AMD EPYC, Intel Xeon).", "searches for saddles and their ends with a learned potential, and not DFT (98 atoms): 15 s on one shared H100.", "rev-vdW-DF2 force constants of an adsorbate by finite differences in our DFT code, 2 runs (98 atoms): 448 to 651 s each on 16 vCPUs (AMD EPYC)."]}